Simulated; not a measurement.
{"step": "MoH2(EtCp)2* → MoH2(cyclo[C(CHCH3)CHCHCHCH])(EtCp)* + H*", "covered_by": "CO*, 16 in the cell, or 9.1 a nm²", "abbreviations": {"EtCp": "ethylcyclopentadienyl, C7H9"}, "face": "Mo(110)", "about": "Part of a network of reactions for the thermal atomic layer deposition of Mo on itself. The slab was cut from the crystal at rev-vdW-DF2's lattice (a = 3.149 Å), and is 6.7 Å thick, with its lowest 50% of atoms held. In rev-vdW-DF2's tests of this slab with Cl, CO and an adatom, a finer k-mesh than the energies' moved an energy of adsorption by up to 0.03 eV (1.5%), a wider cell (where the site was the same) by 0.02 eV (0.8%), and more held layers by 0.02 eV (0.9%), where the percentages are of those energies' mean size. ", "method": "Plane-wave PAW DFT in our DFT code. rev-vdW-DF2 made the structures and vibrations, from starts that learned potentials proposed, and r²SCAN+rVV10, optB88-vdW and RPBE are single points on those structures. optB88-vdW is close kin to rev-vdW-DF2, so their agreement shows little. RPBE has no dispersion, so it binds large fragments too weakly, to the slab and to each other. A star marks what is adsorbed. Energies are electronic, with no zero-point energy unless they say so. PET-MAD ran with D3 dispersion. The slab is Mo100, with its lowest 50 atoms held, in a cell of 1.75 nm² by 27.5 Å, with a dipole correction. Its k-mesh is 2×2 shifted for structures and 3×3 for energies, which are extrapolated from a Gaussian smearing of 0.2 eV. Each energy had a search for lower electronic states. rev-vdW-DF2's also tested for a magnet, and the other methods have spin only where it found one. In a bond or a structure the slab's atoms are marked (s) and the layer's (l), and z is from the slab's highest atom under the layer alone. Atoms count as bonded within 1.22 times the sum of their covalent radii plus 0.1 Å, and hollows of different stacking aren't told apart. Wavenumbers are with the slab held still, so by the reduced mass the stretch of a bond to one of its atoms is too low, by up to about half where that atom is much the lighter. The layer is held still too, so the stretch of a heavy atom's bond to one of its light atoms can be several times too low. The layer's copies are spectators, and whatever the equation names is added to them. Every structure has that same count, which stay whole on the slab but are arranged anew, and its energy is taken against the layer alone, as its own search arranged it, which needn't be the lowest way. What is added can squeeze the spectators into the rest of a small cell, which can cost more than on a wide face at this coverage. Only a metal atom that is added, bare or in a complex, may bond to spectators, and not if one of its ligands is their like. Any other bond to one counts as another species, and so as another step. Whether such a layer would form, or last at a process's temperature, isn't tested here. Each reactant and product is at its lowest found, in a cell of its own with the whole layer. But MoH2(EtCp)2* was sought by landing the free molecule, so a lower form may lie behind a barrier. A path may pass through such a form, and the values still count from the given one.", "the_layer_alone_in_rev-vdW-DF2": {"copies_by_their_bonds": {"C to 1 Mo": 5, "C to 3 Mo": 4, "C to 2 Mo": 3, "C to 2 Mo; O to 1 Mo": 2, "C to 3 Mo; O to 1 Mo": 1, "C to 4 Mo; O to 2 Mo": 1}}, "search": "The learned potential PET-MAD began 18 scans and 40 guesses with the bonds half made, tried tops in 64 further arrangements of the spectators, and refined the lowest. Another search began from a low pose of MoH2(EtCp)2* that DFT had relaxed. DFT tried only the lowest few paths, and a lower one may exist. Moves between sites, of the spectators too, are taken to be faster than the step.", "known_errors": ["Against 15 barriers of small molecules on Ru, Rh, Ir and NiAl, derived from measurements (three are those of functionals that match molecular beams, one of them RPBE), the mean absolute error was 0.41 eV (46% of the mean size) in rev-vdW-DF2, 0.50 (55%) in r²SCAN+rVV10, 0.35 (39%) in optB88-vdW and 0.16 (18%) in RPBE. On average rev-vdW-DF2 put the 7 from the gas 0.56 eV (77%) too low, the 5 splittings on the surface 0.29 eV (31%) too low and the 3 recombinations 0.28 eV (22%) too high. In rev-vdW-DF2, 29 differences between them of over 0.2 eV (0.87 on average) were 58% off, and 86% had the right sign. So rev-vdW-DF2 missed our pass mark (0.2 eV and 25%, with differences under 50% off and 85% right in sign). RPBE met it. Trends between faces are barely tested. No measured case had a halogen, a precursor or a large ligand, or was on Mo or a silicide.", "In all 26 whole reactions that were checked against tabulated enthalpies (of metal halides, carbonyls and RuO₄), all four methods put the way from the gaseous precursor to the film too far uphill, by a mean 1.6 to 1.9 eV a molecule (47% to 57% of the mean size). Their spread doesn't show this error, and how it's shared among the steps is unknown.", "That check is of clean faces. Among spectators only two values were checked, water's binding among O on Ru and CO's barrier to burning among O on Rh (with 0.44 of a layer, against the measured 0.5), and the mean absolute error was 0.18 eV (20% of the mean size) in rev-vdW-DF2, 0.33 (37%) in r²SCAN+rVV10, 0.18 (21%) in optB88-vdW and 0.27 (30%) in RPBE. These are too few for a pass.", "A lower arrangement may exist. A fragment that is no step's reactant has seldom had such a start.", "Of 161 random states and tops on covered faces, a search twice as long from another seed found one lower by over 0.1 eV for 29 (18%), by 1.12 eV at most, and only a higher one for 25. It found one for 1 of the 2 that had none.", "In 14 random cases with no spin in the narrower cells, VASP's r²SCAN+rVV10 gave the saddles' heights over their two ends within 0.008 eV of this program's on average (1.0% of their mean size), and 0.04 eV at worst."], "outcome": "The top is a saddle that was converged on DFT's forces, with a negative curvature along its mode. DFT relaxations from its two sides gave the structures before and after it. Those could stop at 0.05 eV/Å, so either may be a shelf and no true minimum.", "top_above_the_reactants_eV": {"covered": {"rev-vdW-DF2": 0.69, "r²SCAN+rVV10": 0.64, "optB88-vdW": 0.81, "RPBE": 1.18, "range": "0.54 eV, 65% of their mean size (0.17 eV without RPBE)"}, "clean": {"rev-vdW-DF2": 0.3, "r²SCAN+rVV10": 0.3, "optB88-vdW": 0.35, "RPBE": 0.48}}, "top_above_the_free_molecule_eV": {"covered": {"rev-vdW-DF2": -2.65, "r²SCAN+rVV10": -3.17, "optB88-vdW": -2.43, "RPBE": 2.06, "range": "5.23 eV, 203% of their mean size (0.74 eV without RPBE)", "signs": "differ, but only by RPBE's"}, "clean": {"rev-vdW-DF2": -4.47, "r²SCAN+rVV10": -4.93, "optB88-vdW": -4.24, "RPBE": -1.7}}, "rise_of_the_top_from_the_clean_face_eV": {"rev-vdW-DF2": 1.81, "r²SCAN+rVV10": 1.76, "optB88-vdW": 1.81, "RPBE": 3.76, "range": "2.00 eV, 88% of their mean size (0.05 eV without RPBE)", "signs": "agree"}, "entrance": "PET-MAD pressed the molecule through the layer onto the slab and lifted it off in several ways, and DFT relaxed only the highest point of the lowest one or two, with the height of its centre held and springs that keep its bonds from stretching far, which can raise it. A point whose layer then moved by over 0.8 Å is passed over, so the easiest way in may be lower. It lay 4.5 Å from the slab, and at -0.82 eV against the free molecule in rev-vdW-DF2. So no clear barrier over the gas was seen, but the potential may hide one further in. The layer moved by up to 0.4 Å in that relaxation, so a point further in may lie higher.", "rates": {"about": "By transition-state theory, at kT/h over the highest in free energy of the top and the two sides, with no tunnelling, diffusion or count of equivalent paths. Where two fragments meet, a constant is per site, and is to be multiplied by both coverages. The adsorbate's atoms vibrate harmonically on a rigid slab, with imaginary modes and those under 50 cm⁻¹ raised to that, which understates the entropy of what is loosely bound. They leave out the layer's own vibrations and the entropy of its arrangements. The products apart have no energy here, so no rise to them is counted.", "°C": [200, 300, 400], "forward": {"rev-vdW-DF2_zero_point_change_to_the_top_eV": -0.16, "rev-vdW-DF2_prefactor_over_the_top_at_300_°C_per_s": "1.3e+12", "log10_rate_constant_per_s": {"rev-vdW-DF2": [6.4, 7.4, 8.2], "r²SCAN+rVV10": [7.0, 8.0, 8.6], "optB88-vdW": [5.2, 6.5, 7.3], "RPBE": [1.3, 3.2, 4.6], "range": [5.7, 4.8, 4.0], "range_without_RPBE": [1.8, 1.5, 1.3]}}, "from_the_gas": {"about": "Of an ideal gas that is trapped at every collision, and then either leaves or takes this step, on 15 sites a nm². It assumes a free way to where the path begins, which may be a ready hole in the layer, so the real chance may be orders of magnitude lower.", "collisions_per_site_and_s_at_10_Pa": [4800.0, 4400.0, 4000.0], "log10_chance_per_collision_if_the_way_in_is_free": {"rev-vdW-DF2": [0.0, 0.0, 0.0], "r²SCAN+rVV10": [0.0, 0.0, 0.0], "optB88-vdW": [0.0, 0.0, 0.0], "RPBE": [-28.1, -24.5, -21.9], "range": [28.1, 24.5, 21.9], "range_without_RPBE": [0.0, 0.0, 0.0]}}}, "in_rev-vdW-DF2": {"apart": {"MoH2(EtCp)2*": "Mo to 3 Mo; C to 1 Mo; C to 2 Mo (×4); H to 1 Mo (×2); Mo to a spectator's C"}, "along_the_path": {"before": {"eV_against_the_top_on_the_structures_mesh": -0.69, "parting_C6–H8_Å": 1.1, "bonded": "Mo to 3 Mo; C to 1 Mo; C to 2 Mo (×4); H to 1 Mo (×2); Mo to a spectator's C"}, "top": {"eV_against_the_top_on_the_structures_mesh": 0.0, "parting_C6–H8_Å": 1.67, "bonded": "Mo to 3 Mo; C to 1 Mo (×3); H to 2 Mo; C to 2 Mo (×3); H to 1 Mo (×2); Mo to a spectator's C"}, "after": {"eV_against_the_top_on_the_structures_mesh": -0.3, "parting_C6–H8_Å": 2.71, "bonded": "Mo to 3 Mo; H to 3 Mo; C to 1 Mo (×2); C to 2 Mo (×3); H to 1 Mo (×2); Mo to a spectator's C"}}, "at_the_top": {"bonds_to_the_slab_Å": {"Mo1–Mo(s)": [2.75, 3.0, 3.06], "C6–Mo(s)": [2.69], "H8–Mo(s)": [1.91, 2.1], "C9–Mo(s)": [2.31], "C10–Mo(s)": [2.31], "C12–Mo(s)": [2.37, 2.42], "C14–Mo(s)": [2.39, 2.41], "C16–Mo(s)": [2.31, 2.55], "H34–Mo(s)": [1.91], "H35–Mo(s)": [1.94]}, "own_bonds_Å": {"C2–C6": 1.5, "C6–C9": 1.41, "C9–C10": 1.45, "C10–C12": 1.46, "Mo1–C14": 2.45, "C12–C14": 1.49, "Mo1–H15": 2.0, "C9–C16": 1.46, "C14–C16": 1.51, "C18–C22": 1.53, "Mo1–C25": 2.46, "C22–C25": 1.5, "Mo1–C26": 2.35, "C25–C26": 1.44, "Mo1–C28": 2.29, "C26–C28": 1.42, "Mo1–C30": 2.3, "C28–C30": 1.44, "Mo1–C32": 2.39, "C25–C32": 1.43, "C30–C32": 1.43, "Mo1–H34": 1.85, "Mo1–H35": 1.81}, "bader_charge_e": -0.48, "bader_charges_e": {"Mo1": 1.22, "C2": 0.03, "C6": -0.05, "C9": -0.13, "C10": -0.2, "C12": -0.27, "C14": -0.38, "C16": -0.28, "C18": 0.03, "C22": 0.05, "C25": -0.11, "C26": -0.14, "C28": -0.11, "C30": -0.12, "C32": -0.12}, "work_function_eV": {"the_layer_alone": 6.41, "with_it": 5.08}, "wavenumbers_cm-1": "714i 56 83 85 96 128 133 144 149 159 207 213 225 240 241 255 273 276 326 332 340 359 364 375 408 434 446 515 535 587 596 613 616 644 646 718 757 783 818 822 842 845 859 877 897 903 915 925 937 939 969 974 1001 1024 1025 1033 1051 1053 1065 1072 1078 1098 1188 1202 1205 1223 1226 1246 1280 1282 1302 1305 1309 1353 1355 1359 1360 1367 1376 1394 1411 1424 1429 1436 1451 1455 1461 1481 2735 2919 2924 2946 2958 3021 3030 3049 3082 3099 3108 3115 3141 3147 3152 3158 3179", "to_the_nearest_spectators_Å": ["Mo1–C(l) 2.01", "H7–O(l) 2.08", "H3–O(l) 2.12"], "structure_Å": "Mo1 0.00 0.00 2.26; C2 4.18 -4.69 3.67; H3 4.42 -3.63 3.70; H4 3.67 -4.96 4.61; H5 5.11 -5.28 3.64; C6 3.21 -5.09 2.60; H7 2.93 -6.13 2.68; H8 4.21 -5.09 1.26; C9 2.15 -4.24 2.18; C10 0.76 -4.63 2.04; H11 0.38 -5.50 2.56; C12 -0.03 -3.41 1.91; H13 -0.96 -3.32 2.48; C14 0.91 -2.25 1.91; H15 0.91 -1.68 2.87; C16 2.31 -2.82 1.90; H17 3.10 -2.27 2.42; C18 2.23 -1.90 5.53; H19 2.51 -2.86 5.98; H20 2.81 -1.78 4.61; H21 2.54 -1.10 6.22; C22 0.72 -1.85 5.27; H23 0.40 -2.72 4.67; H24 0.18 -1.95 6.23; C25 0.24 -0.57 4.64; C26 1.04 0.57 4.29; H27 2.12 0.65 4.37; C28 0.16 1.61 3.87; H29 0.45 2.63 3.60; C30 -1.18 1.10 3.90; H31 -2.08 1.65 3.65; C32 -1.12 -0.25 4.35; H33 -1.97 -0.92 4.49; H34 -1.39 -0.94 1.48; H35 1.68 0.22 1.64; Mo(s) -0.61 -1.95 0.06; Mo(s) -1.64 0.60 -0.25; Mo(s) 1.13 0.73 -0.15; Mo(s) 2.92 -4.42 0.01; Mo(s) 5.66 -4.43 -0.12; Mo(s) 0.16 -4.49 -0.19; Mo(s) 2.00 -1.90 -0.19; C(l) -0.54 1.63 1.22; O(l) 2.08 -8.03 2.69; O(l) 5.91 -2.49 2.72"}}, "notes": ["In RPBE the reactant lies above the free molecule at this structure, so barriers and rates from that state mean little there."], "doubts": ["Some of these results are doubtful; see the notes after them."], "notes_on_the_results": {"doubts": ["MoH2(EtCp)2* has a ring that lies on the surface, and holds its Mo by only one carbon, so it's well on the way to splitting.", "In rev-vdW-DF2 1 of 6 starts of MoH2(EtCp)2* didn't stay as they were. The lowest of those became MoH2(EtCp)* + (EtCp)*, 1.03 eV above the given state, which may be short-lived.", "MoH2(EtCp)2* on the clean face has a ring that lies on the slab, and holds its Mo by only one carbon, so it's well on the way to splitting.", "On PET-MAD 36 of 112 starts of MoH2(EtCp)2* on the clean face broke up, so it may split as it lands. Its state is only the lowest that stayed whole."]}, "run_times": ["a search for a fragment's layers with the learned potential PET-MAD (166 atoms): 9,360 s on 16 vCPUs (AMD EPYC).", "anneals by molecular dynamics, and relaxations with a learned potential, and not DFT (132 atoms): 78 s on one shared H100.", "relaxations with a learned potential, and not DFT (132 atoms): 2 s on one shared H100.", "rev-vdW-DF2 relaxation of a slab in our DFT code, 4 runs (132 atoms): 332 to 587 s each on 16 vCPUs (AMD EPYC, Intel Xeon).", "rev-vdW-DF2 single point on a slab in our DFT code, with a search for lower electronic states, 2 runs (132 atoms): 164 to 453 s each on 16 vCPUs (AMD EPYC, Intel Xeon).", "a search for a fragment's poses with the learned potential PET-MAD (135 atoms): 2,221 s on 16 vCPUs (Intel Xeon).", "a search for a step's saddles with the learned potential PET-MAD, 3 runs (135 to 167 atoms): 1,198 to 5,084 s each on 16 vCPUs (Intel Xeon).", "a search for a fragment's poses among spectators with the learned potential PET-MAD (167 atoms): 2,790 s on 16 vCPUs (AMD EPYC).", "rev-vdW-DF2 search for a saddle and its ends in our DFT code, with the learned potential PET-MAD choosing the steps, 2 runs (167 atoms): 3,847 to 7,195 s each on 16 vCPUs (Intel Xeon).", "a run of our DFT code that needed more memory, 2 runs (132 to 167 atoms): 203 to 355 s each on 16 vCPUs (AMD EPYC, Intel Xeon).", "rev-vdW-DF2 single point on a slab in our DFT code, with a search for lower electronic states, 2 runs (132 to 167 atoms): 423 to 1,333 s each on 32 vCPUs (Intel Xeon).", "r²SCAN+rVV10 single point on a slab in our DFT code, with a search for lower electronic states, 2 runs (132 to 167 atoms): 353 to 841 s each on 16 vCPUs (AMD EPYC, Intel Xeon).", "optB88-vdW single point on a slab in our DFT code, with a search for lower electronic states, 2 runs (132 to 167 atoms): 203 to 250 s each on 16 vCPUs (Intel Xeon).", "RPBE single point on a slab in our DFT code, with a search for lower electronic states, 2 runs (132 to 167 atoms): 193 to 350 s each on 16 vCPUs (Intel Xeon).", "rev-vdW-DF2 force constants of an adsorbate by finite differences in our DFT code, 6 runs (167 atoms): 1,630 to 3,283 s each on 16 vCPUs (Intel Xeon)."]}